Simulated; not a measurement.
{"formula": "Gd2O2(SeO4)", "space_group": "I-42m", "property": "Mössbauer parameters", "of": {"nucleus": "155Gd"}, "method": {"name": "r²SCAN", "program": "dft", "known_error": "In our tests its isomer shifts missed 17 measured ones by 0.02 mm/s on average, of a range of 0.7."}, "notes": ["The parameters are for atoms at rest. Velocities are for the γ ray of 86.5 keV. The coupling is eQVzz, for the ground level's tabulated quadrupole moment Q of +1270 mb (Stone, IAEA, INDC(NDS)-0833, 2021).", "The isomer shift is against a source in SmPd₃, from the density at the nucleus by a straight line that is fitted to the measured shifts of 17 sites. Thirteen of those sites are in closely related silicides, and none is in an oxide. In our tests on three metals, Vzz was 0.4 to 1.6 times the measured one.", "Spin–orbit coupling is left out, which can move the gradients at and beside Gd. In our tests it moved some heavy elements' by next to nothing, and Bi's in Bi₂Se₃ by over half.", "The gradients are those of the magnetic state, whose order, uneven filling of the orbitals or slight distortion can give a site a gradient or an asymmetry that the structure's symmetry forbids.", "The remaining notes are on the crystal's structure and ground state.", "The gap in r²SCAN is typically 20 to 30% too narrow, by our tests.", "r²SCAN can choose the wrong magnetic order, or give one to a crystal that really has none."], "caution": "The crystal's structure or ground state is in some doubt; see the notes after the results.", "structure": {"cell": {"a": 4.084, "c": 15.123}, "sites": [["Gd", "4e", 0, 0, 0.3208], ["Se", "2a", 0, 0, 0], ["O", "4d", 0, 0.5, 0.25], ["O", "8i", 0.2242, 0.2242, 0.066]], "relaxed_in": "r²SCAN", "starting_structure": "a calculated one, made by putting other elements into a structure from the Materials Project or the Crystallography Open Database and relaxing it with the learned potential PET-OMat"}, "values": {"sites": {"Gd": {"isomer_shift_mm_per_s": 0.55, "quadrupole_coupling_mm_per_s": -9.12, "Vzz_1e21_V_per_m2": -20.7, "asymmetry": 0.15, "Vzz_axis": "at right angles to c"}}}, "ground_state": {"method": "r²SCAN", "program": "dft", "energy_above_hull_meV_per_atom": 71, "magnetic_order": "antiferromagnetic"}, "notes_on_the_results": {"notes": ["No hyperfine field is given, since in our tests at Eu and Gd its contact part was 3 to 8 times the whole measured field.", "The remaining notes are on the crystal's structure and ground state.", "The crystal lies 71 meV per atom above another structure of this formula, one built by analogy with a form of La₂SO₆, in space group C2/c."]}, "run_times": {"this_property": ["r²SCAN single point with electric field gradients (9 atoms, 400 k-points, spin-polarised): 2.4 min on 4 vCPUs (Intel Xeon)."]}}